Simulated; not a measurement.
{"material": "Au(001) on N-ended Ta₂N(0001) (ε-Fe₂N structure)", "family": "metal films on conducting carbides and nitrides", "design": {"metal": "Au(001)", "substrate": "Ta2N(0001):N"}, "interface": "Au(001) on N-ended Ta₂N(0001) (ε-Fe₂N structure)", "metal_structure": "fcc", "model": "A clean film on a clean face, at 0 K. It is strained to a common cell with at least six of its atoms to a layer, and never to a smaller one or a multiple of that, even where the two lattices match, so it usually meets the face at many different sites. The work of adhesion is the work to part them, or twice the metal's surface energy if that is less. The contact angle follows from it by the Young–Dupré equation.", "method": "r²SCAN+rVV10 with PAW at 450 eV, in the DFT code. The learned potential PET-MAD searched for the face's reconstruction and the film's placing, and DFT relaxed the lowest that it found, with the ceramic's lower half held and the film's outer layers rigid. There is no dipole correction. Each material's crystal and surface energy, and an insulator's band edges, were calculated once beforehand, and aren't among this design's timed runs.", "check_against_measurements": {"summary": "The work of adhesion was compared with published wetting, mostly read at second hand (Samsonov 1980, Xiao 1996, Nicholas 1998, Frage 2002, and others). Nearly all is of liquid drops, whose works were divided by 0.78, the median ratio of the liquids' measured tensions to the calculated surface energies. Only six pairs on these crystals were scored, too few for a verdict. Changes between Ag, Cu, Co and Ni on TiN were 0.89 J/m² off, against 1.68 for predicting none. The one change of substrate was 2.7 J/m² off, against a single doubtful angle for Co on ZrN, so the least change is supported only for a change of metal. On TiN and TiC, Ag, Cu, Co and Sn came out 0.5 to 1.2 J/m² too high. Pairs that reacted in the laboratory or were disputed were left out, though some are allowed here, such as Co on TiC. The angle was not scored, and the height is unchecked. Those six are all on the rock salt structure. Two that were found later, Cu on Mo₂C and Ag on Ti₂SnC, were missed by 0.1 and 0.2 J/m². The second was calculated to wet fully, so its value is just twice silver's surface energy. The other structures are unchecked, as are films of Sb, Bi and compounds.", "properties": {"work of adhesion": {"bar": "missed, with an error in a change of 1.30 J/m² where at most 0.45 was allowed, on 4 independent changes where 8 were needed", "least_change_taken_as_resolved": "1.5 J/m²"}}}, "warnings": ["This face's ending names its highest atoms, or an ionic crystal's highest cation, which needn't make up its whole outer plane."], "caution": "Some of these results are doubtful; see the notes after them.", "work_of_adhesion_J_per_m2": 1.52, "work_to_part_J_per_m2": 1.52, "work_to_part_before_sides_relax_J_per_m2": 2.1, "work_to_part_by_PET_MAD_J_per_m2": 1.07, "given_back_as_sides_relax_J_per_m2": {"film": 0.51, "ceramic": 0.07}, "contact_angle_degrees": 85, "metal_surface_energy_J_per_m2": 1.39, "ceramic_surface_energy_mean_of_both_faces_J_per_m2": 3.24, "first_layer_above_highest_ceramic_atom_angstrom": 1.85, "first_layer_to_nearest_ceramic_atom": {"Au–Ta": {"least_angstrom": 2.84, "mean_angstrom": 3.21, "film_atoms": 15, "film_atoms_near_the_least": 6, "near_means_within_angstrom": 0.35}, "Au–N": {"least_angstrom": 2.11, "mean_angstrom": 2.55, "film_atoms": 15, "film_atoms_near_the_least": 10, "near_means_within_angstrom": 0.35}}, "in_the_top_angstrom_of_a_cell_of_the_bare_face": "2 N and 3 Ta", "area_angstrom2": 120.7, "film_principal_strains": [-0.0027, -0.0404], "angle_as_laid_between_film_shortest_in_plane_bond_and_face_shortest_repeat_degrees": 12.2, "k_mesh": [3, 2, 1], "crystals": ["Ta₂N is indexed in P-31m, with a = 5.279 Å, c = 4.921 Å, as DFT relaxed it. It started from the Materials Project's entry mp-1079438, which PET-MAD relaxed first."], "structure_relaxed_by_PET_MAD": {"cell_angstrom": [[-0.0, 9.143, 0.0], [-13.197, -4.572, 0.0], [0.0, 0.0, 27.869]], "elements": ["Ta", "Ta", "Ta", "Ta", "Ta", "Ta", "Ta", "Ta", "Ta", "Ta", "Ta", "Ta", "Ta", "Ta", "Ta", "N", "N", "N", "N", "N", "Ta", "Ta", "Ta", "Ta", "Ta", "Ta", "Ta", "Ta", "Ta", "Ta", "Ta", "Ta", "Ta", "Ta", "Ta", "N", "N", "N", "N", "N", "N", "N", "N", "N", "N", "Ta", "Ta", "Ta", "Ta", "Ta", "Ta", "Ta", "Ta", "Ta", "Ta", "Ta", "Ta", "Ta", "Ta", "Ta", "N", "N", "N", "N", "N", "Ta", "Ta", "Ta", "Ta", "Ta", "Ta", "Ta", "Ta", "Ta", "Ta", "Ta", "Ta", "Ta", "Ta", "Ta", "N", "N", "N", "N", "N", "N", "N", "N", "N", "N", "Au", "Au", "Au", "Au", "Au", "Au", "Au", "Au", "Au", "Au", "Au", "Au", "Au", "Au", "Au", "Au", "Au", "Au", "Au", "Au", "Au", "Au", "Au", "Au", "Au", "Au", "Au", "Au", "Au", "Au", "Au", "Au", "Au", "Au", "Au", "Au", "Au", "Au", "Au", "Au", "Au", "Au", "Au", "Au", "Au", "Au", "Au", "Au", "Au", "Au", "Au", "Au", "Au", "Au", "Au", "Au", "Au", "Au", "Au", "Au"], "positions_angstrom": [[-8.836, 2.978, 5.5], [-3.557, 2.978, 5.5], [-6.196, -1.594, 5.5], [-11.475, -1.594, 5.5], [-0.917, 7.549, 5.5], [-6.198, 1.595, 5.501], [-0.918, 1.595, 5.501], [-3.558, 6.167, 5.501], [-8.837, -2.977, 5.501], [-11.476, 1.595, 5.501], [-8.715, -0.001, 5.504], [-3.436, -0.001, 5.504], [-6.075, 4.571, 5.504], [-11.354, 4.571, 5.504], [-0.796, 4.571, 5.504], [-5.278, 0.0, 6.625], [-13.197, -4.572, 6.625], [-2.639, 4.572, 6.625], [-7.918, 4.572, 6.625], [-10.557, 0.0, 6.625], [-9.684, 1.514, 7.87], [-4.405, 1.514, 7.87], [-7.045, 6.085, 7.87], [-12.324, -3.058, 7.87], [-1.766, 6.085, 7.87], [-7.045, 3.058, 7.87], [-1.766, 3.058, 7.87], [-4.405, -1.513, 7.87], [-9.684, -1.513, 7.87], [-12.324, 3.058, 7.87], [-7.027, -0.0, 7.868], [-1.748, -0.0, 7.868], [-4.387, 4.572, 7.868], [-9.666, 4.572, 7.868], [-12.306, -0.0, 7.868], [-7.918, 1.524, 9.115], [-2.64, 1.524, 9.115], [-5.279, 6.096, 9.115], [-10.558, -3.048, 9.115], [-0.0, 6.096, 9.115], [-10.558, 3.048, 9.115], [-5.279, 3.048, 9.115], [-7.918, -1.524, 9.115], [0.0, 3.048, 9.115], [-2.64, 7.62, 9.115], [-8.803, 3.048, 10.372], [-3.519, 3.039, 10.368], [-6.157, -1.527, 10.373], [-11.445, -1.531, 10.377], [-0.879, 7.613, 10.385], [-6.158, 1.526, 10.371], [-0.879, 1.521, 10.383], [-3.515, 6.097, 10.37], [-8.803, 6.098, 10.371], [-11.444, 1.529, 10.374], [-8.797, 0.001, 10.373], [-3.51, -0.001, 10.379], [-6.155, 4.572, 10.37], [-11.437, 4.572, 10.384], [-0.876, 4.569, 10.377], [-5.275, -0.004, 11.564], [-13.197, -4.574, 11.582], [-2.635, 4.567, 11.56], [-7.924, 4.582, 11.559], [-10.562, 0.001, 11.56], [-9.688, 1.554, 12.79], [-4.395, 1.523, 12.815], [-7.031, 6.115, 12.804], [-12.309, -3.042, 12.833], [-1.76, 6.097, 12.821], [-7.042, 3.036, 12.785], [-1.764, 3.022, 12.813], [-4.384, 7.597, 12.815], [-9.678, -1.545, 12.802], [-12.312, 3.032, 12.829], [-7.062, -0.006, 12.79], [-1.78, -0.017, 12.831], [-4.426, 4.571, 12.769], [-9.698, 4.58, 12.82], [-12.335, -0.006, 12.812], [-7.932, 1.521, 13.777], [-2.651, 1.501, 13.827], [-5.274, 6.085, 13.804], [-10.554, -3.036, 13.839], [-13.197, 1.504, 13.823], [-10.545, 3.059, 13.829], [-5.284, 3.05, 13.778], [-7.926, -1.525, 13.805], [-13.211, -1.519, 13.819], [-2.65, 7.594, 13.843], [-5.17, 2.839, 15.899], [-2.86, 0.887, 16.041], [-2.042, 7.152, 16.04], [-7.974, 1.704, 15.899], [-5.362, -0.06, 15.09], [-5.37, 5.963, 15.996], [-10.448, -0.021, 15.062], [-7.877, -1.397, 16.004], [-7.82, 4.612, 15.089], [-12.508, 1.724, 15.881], [-11.162, -2.627, 16.041], [-10.3, 3.669, 16.052], [-2.79, 4.563, 15.077], [-13.887, -1.695, 15.883], [-13.215, 4.569, 15.151], [-3.243, 5.145, 17.83], [-2.186, 2.541, 18.15], [-1.366, -0.327, 18.143], [-5.799, 4.12, 18.185], [-4.8, 1.378, 18.153], [-4.063, -1.267, 17.863], [-8.412, 3.158, 18.152], [-7.425, 0.415, 18.195], [-6.616, -2.306, 18.266], [-11.038, 2.017, 18.157], [-9.999, -0.587, 17.828], [-9.191, -3.326, 17.935], [-13.813, 1.306, 18.199], [-12.604, -1.371, 18.218], [-11.883, -4.293, 18.131], [-3.964, 3.182, 20.319], [-3.084, 0.439, 20.319], [-2.204, 6.839, 20.319], [-6.604, 2.267, 20.319], [-5.724, -0.476, 20.319], [-4.844, 5.925, 20.319], [-9.243, 1.353, 20.319], [-8.363, -1.39, 20.319], [-7.484, 5.01, 20.319], [-11.883, 0.439, 20.319], [-11.003, -2.304, 20.319], [-10.123, 4.096, 20.319], [-1.325, 4.096, 20.319], [-13.642, -3.219, 20.319], [-12.762, 3.182, 20.319], [-3.084, 5.01, 22.369], [-2.204, 2.268, 22.369], [-1.325, -0.476, 22.369], [-5.724, 4.096, 22.369], [-4.844, 1.353, 22.369], [-3.964, -1.39, 22.369], [-8.363, 3.182, 22.369], [-7.483, 0.439, 22.369], [-6.604, -2.304, 22.369], [-11.003, 2.268, 22.369], [-10.123, -0.476, 22.369], [-9.243, -3.219, 22.369], [-13.642, 1.353, 22.369], [-12.762, -1.39, 22.369], [-11.882, -4.133, 22.369]]}, "structure_relaxed_by_DFT": {"cell_angstrom": [[-0.0, 9.143, 0.0], [-13.197, -4.572, 0.0], [0.0, 0.0, 27.869]], "elements": ["Ta", "Ta", "Ta", "Ta", "Ta", "Ta", "Ta", "Ta", "Ta", "Ta", "Ta", "Ta", "Ta", "Ta", "Ta", "N", "N", "N", "N", "N", "Ta", "Ta", "Ta", "Ta", "Ta", "Ta", "Ta", "Ta", "Ta", "Ta", "Ta", "Ta", "Ta", "Ta", "Ta", "N", "N", "N", "N", "N", "N", "N", "N", "N", "N", "Ta", "Ta", "Ta", "Ta", "Ta", "Ta", "Ta", "Ta", "Ta", "Ta", "Ta", "Ta", "Ta", "Ta", "Ta", "N", "N", "N", "N", "N", "Ta", "Ta", "Ta", "Ta", "Ta", "Ta", "Ta", "Ta", "Ta", "Ta", "Ta", "Ta", "Ta", "Ta", "Ta", "N", "N", "N", "N", "N", "N", "N", "N", "N", "N", "Au", "Au", "Au", "Au", "Au", "Au", "Au", "Au", "Au", "Au", "Au", "Au", "Au", "Au", "Au", "Au", "Au", "Au", "Au", "Au", "Au", "Au", "Au", "Au", "Au", "Au", "Au", "Au", "Au", "Au", "Au", "Au", "Au", "Au", "Au", "Au", "Au", "Au", "Au", "Au", "Au", "Au", "Au", "Au", "Au", "Au", "Au", "Au", "Au", "Au", "Au", "Au", "Au", "Au", "Au", "Au", "Au", "Au", "Au", "Au"], "positions_angstrom": [[-8.836, 2.978, 5.5], [-3.557, 2.978, 5.5], [-6.196, -1.594, 5.5], [-11.475, -1.594, 5.5], [-0.917, 7.549, 5.5], [-6.198, 1.595, 5.501], [-0.918, 1.595, 5.501], [-3.558, 6.167, 5.501], [-8.837, -2.977, 5.501], [-11.476, 1.595, 5.501], [-8.715, -0.001, 5.504], [-3.436, -0.001, 5.504], [-6.075, 4.571, 5.504], [-11.354, 4.571, 5.504], [-0.796, 4.571, 5.504], [-5.278, 0.0, 6.625], [-13.197, -4.572, 6.625], [-2.639, 4.572, 6.625], [-7.918, 4.572, 6.625], [-10.557, 0.0, 6.625], [-9.684, 1.514, 7.87], [-4.405, 1.514, 7.87], [-7.045, 6.085, 7.87], [-12.324, -3.058, 7.87], [-1.766, 6.085, 7.87], [-7.045, 3.058, 7.87], [-1.766, 3.058, 7.87], [-4.405, -1.513, 7.87], [-9.684, -1.513, 7.87], [-12.324, 3.058, 7.87], [-7.027, 0.0, 7.868], [-1.748, 0.0, 7.868], [-4.387, 4.572, 7.868], [-9.666, 4.572, 7.868], [-12.306, 0.0, 7.868], [-7.918, 1.524, 9.115], [-2.64, 1.524, 9.115], [-5.279, 6.096, 9.115], [-10.558, -3.048, 9.115], [-0.0, 6.096, 9.115], [-10.558, 3.048, 9.115], [-5.279, 3.048, 9.115], [-7.918, -1.524, 9.115], [0.0, 3.048, 9.115], [-2.64, 7.62, 9.115], [-8.805, 3.048, 10.367], [-3.523, 3.039, 10.367], [-6.159, -1.528, 10.369], [-11.443, -1.532, 10.369], [-0.882, 7.612, 10.382], [-6.161, 1.531, 10.371], [-0.883, 1.525, 10.381], [-3.52, 6.102, 10.367], [-8.804, 6.105, 10.371], [-11.443, 1.532, 10.365], [-8.791, 0.002, 10.368], [-3.508, -0.002, 10.377], [-6.154, 4.576, 10.367], [-11.431, 4.572, 10.383], [-0.873, 4.567, 10.373], [-5.275, -0.002, 11.557], [-13.196, -4.574, 11.575], [-2.637, 4.566, 11.55], [-7.925, 4.581, 11.55], [-10.558, 0.002, 11.544], [-9.681, 1.56, 12.77], [-4.392, 1.533, 12.806], [-7.032, 6.121, 12.797], [-12.302, -3.029, 12.814], [-1.762, 6.106, 12.802], [-7.042, 3.034, 12.766], [-1.764, 3.02, 12.802], [-4.388, 7.597, 12.802], [-9.677, -1.541, 12.792], [-12.306, 3.031, 12.816], [-7.061, -0.004, 12.776], [-1.78, -0.016, 12.824], [-4.432, 4.575, 12.756], [-9.694, 4.586, 12.816], [-12.333, 0.001, 12.781], [-7.927, 1.526, 13.732], [-2.65, 1.501, 13.778], [-5.28, 6.09, 13.767], [-10.561, -3.029, 13.784], [-13.206, 1.506, 13.762], [-10.539, 3.067, 13.775], [-5.296, 3.052, 13.732], [-7.927, -1.513, 13.763], [-13.211, -1.501, 13.761], [-2.652, 7.599, 13.785], [-5.137, 2.831, 15.824], [-2.814, 0.852, 15.957], [-2.043, 7.158, 15.958], [-7.927, 1.747, 15.826], [-5.374, -0.047, 15.13], [-5.318, 5.926, 15.918], [-10.433, 0.009, 15.079], [-7.904, -1.384, 15.919], [-7.845, 4.642, 15.13], [-12.522, 1.713, 15.788], [-11.181, -2.593, 15.952], [-10.355, 3.663, 15.954], [-2.788, 4.565, 15.073], [-13.875, -1.645, 15.788], [-13.2, 4.575, 15.177], [-3.215, 5.18, 17.779], [-2.202, 2.561, 18.019], [-1.346, -0.34, 18.044], [-5.771, 4.12, 18.082], [-4.793, 1.373, 18.044], [-4.064, -1.252, 17.748], [-8.407, 3.16, 18.052], [-7.427, 0.412, 18.083], [-6.609, -2.309, 18.138], [-11.006, 1.987, 18.03], [-9.994, -0.636, 17.8], [-9.151, -3.358, 17.727], [-13.774, 1.309, 18.108], [-12.625, -1.388, 18.118], [-11.859, -4.278, 18.031], [-3.964, 3.178, 20.16], [-3.085, 0.434, 20.16], [-2.205, 6.835, 20.16], [-6.604, 2.263, 20.16], [-5.724, -0.48, 20.16], [-4.844, 5.921, 20.16], [-9.243, 1.349, 20.16], [-8.364, -1.394, 20.16], [-7.484, 5.006, 20.16], [-11.883, 0.434, 20.16], [-11.003, -2.308, 20.16], [-10.123, 4.092, 20.16], [-1.325, 4.092, 20.16], [-13.642, -3.223, 20.16], [-12.763, 3.178, 20.16], [-3.084, 5.006, 22.21], [-2.205, 2.263, 22.21], [-1.325, -0.48, 22.21], [-5.724, 4.092, 22.21], [-4.844, 1.349, 22.21], [-3.964, -1.394, 22.21], [-8.364, 3.178, 22.21], [-7.484, 0.435, 22.21], [-6.604, -2.308, 22.21], [-11.003, 2.263, 22.21], [-10.123, -0.48, 22.21], [-9.243, -3.223, 22.21], [-13.642, 1.349, 22.21], [-12.763, -1.394, 22.21], [-11.883, -4.137, 22.21]]}, "notes_on_the_results": {"warnings": ["The first layer's atoms have moved sideways against one another by 1.0 Å in rms, so that layer has turned or rearranged under the rest of the film, and the results are for that structure. In PET-MAD this placing takes 1.07 J/m² to part, against a median of 1.05 for all 16.", "Relaxed from where they part, the two sides would give 1.69 J/m². The work to part is less, since a side lies lower when it's relaxed as it was first made."]}, "run_times": ["search of a film's placings with PET-MAD (150 atoms): 221 s on 16 vCPUs (AMD EPYC).", "r²SCAN+rVV10 relaxation of a slab, 5 runs (60 to 150 atoms): 68 to 1,643 s each on 16 vCPUs (Intel Xeon)."]}